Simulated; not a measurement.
{"formula": "RbAuH4", "space_group": "C2/c", "property": "band gap under pressure", "method": {"name": "r²SCAN, from cells of slightly less and more volume with the shape and atoms relaxed, at 0 K", "program": "dft", "known_error": "In our tests of r²SCAN on nine mostly stiff crystals without moments, the gap's dE/d ln V was on average 1.0 eV from the measured one and its dE/dP 7 meV per GPa, though a soft crystal's error per GPa can be many times that."}, "notes": ["The slopes leave out spin–orbit coupling, which can change them.", "The remaining notes are on the crystal's structure and ground state.", "The gap in r²SCAN is typically 20 to 30% too narrow, by our tests."], "caution": "Some of these results are doubtful; see the notes after them.", "values": {"gap_slope_with_pressure_meV_per_GPa": -134, "gap_slope_with_log_volume_eV": 1.46, "least_direct_gap_slope_with_log_volume_eV": 0.74, "hydrostatic_bulk_modulus_GPa": 10.9}, "structure": {"cell": {"a": 10.092, "b": 5.33, "c": 8.109, "beta": 108.58}, "sites": [["Rb", "4e", 0, 0.2167, 0.25], ["Au", "4c", 0.25, 0.25, 0], ["H", "8f", 0.0819, 0.2962, 0.929], ["H", "8f", 0.2247, -0.0006, 0.1016]], "relaxed_in": "r²SCAN", "starting_structure": "a calculated one, made by putting other elements into a structure from the Materials Project or the Crystallography Open Database and relaxing it with the learned potential PET-OMat"}, "ground_state": {"method": "r²SCAN", "program": "dft", "energy_above_hull_meV_per_atom": 35, "band_gap_eV": 3.94, "band_gap_with_spin_orbit_eV": 3.9, "magnetic_order": "none"}, "notes_on_the_results": {"notes": ["With 2% less and more volume (steps of 0.02 in ln V), and the shape and atoms relaxed, the pressure changes by +0.23 and −0.21 GPa, which is a bulk modulus of 10.9 GPa. Each 1% of volume changes a by 0.08%, b by 0.26% and c by 0.62%, and the angles too.", "The r²SCAN gap changes by −31 meV when squeezed and by +28 meV when stretched, so dE/d ln V is 1.46 eV and dE/dP is −134.2 meV per GPa.", "The least direct gap changes by −16 meV when squeezed and by +14 meV when stretched, so its dE/d ln V is 0.74 eV and its dE/dP is −68.3 meV per GPa.", "A slope of under 1 eV in the volume is within the method's error, so even its sign is unsure."]}, "run_times": {"this_property": ["r²SCAN relaxation in a fixed cell, 9 runs (12 atoms, 192 k-points): from 7 s (1 step) to 30 s (3 steps) on 16 vCPUs (Intel Xeon), summing to 2.0 min.", "r²SCAN single point with band energies, 3 runs (12 atoms, 64 k-points, bands at 63 k-points): 12 to 20 s each on 4 vCPUs (Intel Xeon), summing to 51 s.", "Together these used 36 vCPU-minutes."]}}